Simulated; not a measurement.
{"formula": "Cs2SnP2", "space_group": "Ibam", "property": "band gap", "method": {"name": "HSE06, without phonons or spin–orbit coupling, but for the values that name the coupling", "program": "dft", "known_error": "In our tests on 150 semiconductors to which it gave 1 to 4 eV, HSE06 missed the measured gap by 0.3 eV on average, and was up to about 1 eV too narrow in ionic ones."}, "notes": ["HSE06's band edges were sought on its k-mesh, at points where the ground state's bands lie at or near their edges, and where its own levels pointed to a narrower gap. So a place that symmetry doesn't fix is usually taken from those bands, and is only rough.", "The change that spin–orbit coupling makes to the gap is from HSE06 made self-consistent with it.", "Coordinates of k are in the reciprocal axes of the conventional cell."], "structure": {"cell": {"a": 7.574, "b": 14.368, "c": 6.735}, "sites": [["Cs", "8j", 0.1559, 0.351, 0], ["Sn", "4a", 0, 0, 0.25], ["P", "8j", 0.1734, 0.096, 0]], "relaxed_in": "r²SCAN+rVV10", "starting_structure": "a calculated one, made by putting other elements into a structure from the Materials Project or the Crystallography Open Database and relaxing it with the learned potential PET-OMat"}, "values": {"band_gap_eV": 2.09, "gap_type": "indirect", "valence_top_at": "zone-boundary point k = (0, 1, 0)", "conduction_bottom_at": "near k = (0.24, 0, 0.41)", "least_direct_gap_eV": 2.42, "least_direct_gap_at": "near k = (0, 0, 0.57)", "band_gap_with_spin_orbit_eV": 2.09, "least_direct_gap_with_spin_orbit_eV": 2.42}, "ground_state": {"method": "r²SCAN+rVV10", "program": "dft", "energy_above_hull_meV_per_atom": 9, "band_gap_eV": 1.57, "band_gap_with_spin_orbit_eV": 1.58, "magnetic_order": "none"}, "run_times": {"this_property": ["HSE06 single point with band energies, 2 runs (10 atoms): 15 s (32 k-points, bands at 6 k-points) and 18 s (16 k-points, bands at 2 k-points) on 16 vCPUs.", "HSE06+SOC single point with band energies (10 atoms, 16 k-points, bands at 2 k-points): 1.8 min on 16 vCPUs (Intel Xeon).", "Together these used 37 vCPU-minutes."]}}